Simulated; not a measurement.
{"formula": "C", "crystal": "diamond", "space_group": "Fd-3m", "property": "how much a point defect lowers the lattice thermal conductivity", "of": {"defect": "W on C's site", "site": "8a (0.125, 0.125, 0.125)", "charge": 2, "unpaired_electrons": 0, "guest's_distance_from_that_site_in_r²SCAN_Å": 0.53, "masses_amu": {"W": 183.8, "C": 12.0}, "1e20_per_cm3_as_percent_of_the_atoms": 0.056}, "series": ["Defects on C's site in diamond, at a charge of +2, as scatterers of heat", "W on C's site in diamond, at each charge, as a scatterer of heat", "W on C's site in different crystals, at a charge of +2, as a scatterer of heat"], "method": {"programs": "VASP 6.6.1 for the forces, phono3py 4.13 for three-phonon scattering and the Boltzmann equation, FourPhonon 1.3 for four-phonon scattering, and our own scripts for the sum over the three lowest branches, isotope scattering (by Tamura's formula), relaxations, force constants and T-matrix", "steps": ["The defect's spin and starting structure were taken from a separate search of ours in VASP, among several structures. By that search's energies in r²SCAN, set against HSE06's band edges, this is its stable charge for Fermi levels from 0 to 0.52 eV above the valence-band top, in a gap of 5.3 eV.", "It was relaxed in r²SCAN in supercells of 64 and 216 sites, and from r²SCAN's structure in HSE06 and in PBEsol in 64, each at that method's own lattice constants, in a uniform background charge. Since one k-point can distort a defect in the small supercell, r²SCAN relaxed it there with 4 symmetric ones, and the force that one alone then leaves was taken out of the other two methods' relaxations. Its distances and stretching constants are given for the large supercell in r²SCAN, and for the small one in the other two.", "In each of those, force constants were calculated for the guest and its first neighbours, and for any far-moved or spin-bearing atoms and their neighbours, by moves of ±0.02 Å, with symmetry used for equivalent atoms. In r²SCAN's small supercell that was done for the nearest 20 atoms, out to about the second neighbours, and every method takes the outer ones' part from there. HSE06 and PBEsol take the change from the small supercell to the large one from r²SCAN. Further out, to about 7 Å, the change in the force constants comes from the defect's strain and the pure crystal's third-order constants.", "Each phonon's rate of scattering is the T-matrix's, which holds to all orders for one defect in an endless crystal (after Mingo and others, 2010). It's averaged over the defect's orientations, multiplied by the concentration, and added to the phonon's other rates. A rate that is given for a frequency is a weighted mean over the phonons within about 12% of it, each scaled to it as the fourth power (or within about 20% and as the square, for the pure crystal's). So near a sharp resonance it can be far from the rate at that very frequency. Mass and bonds interfere, so their separate parts don't add up to the whole. A resonance here is a frequency at which one scattering channel's phase shift rises through an odd multiple of π/2, where that channel scatters as strongly as it can. It may be sharp or very broad, and is counted only if the shift goes on by at least 0.1π before it falls back. The shifts are found with the crystal's spectrum smoothed over about 0.2% of its highest frequency, so a resonance that needs a sharper feature of that spectrum, such as a flat band's edge, isn't counted. In 200 tests on coarser grids of frequencies and wavevectors, 96% gave the same result within 3%. In the others the lowest resonance moved by up to 60%, or was found on only one grid.", "The pure crystal was relaxed in each method, at 0 K and with no thermal expansion. HSE06's was relaxed in r²SCAN with the hybrid's change in the forces and stress added, as found in a supercell of 64 atoms.", "Its harmonic force constants come from moving each atom by ±0.02 Å, in r²SCAN in a supercell of 216 atoms. HSE06's and PBEsol's are those, plus the method's own difference from r²SCAN in 64 atoms. Each supercell has one k-point, away from Γ, and a cutoff of 420 eV.", "Its third- and fourth-order constants were fitted to the forces in small, randomly shaken supercells, in r²SCAN and in PBEsol. HSE06 has no fit of its own. It takes r²SCAN's, with the third order multiplied by 1.06, the ratio of the two methods' cubic forces in one shaken supercell.", "The conductivity is the lattice's alone, with three-phonon, four-phonon and natural isotope scattering, and is a mean over directions unless one is named. Relaxation times were summed over a mesh of 29,791 wavevectors, except in the three lowest branches, which our own script summed over 6,000 distinct ones that crowd towards Γ. There the three- and four-phonon rates are interpolated, with the three-phonon ones near Γ calculated on meshes two and four times as fine. For longer waves than were calculated, both are taken to fall as the square of the frequency. What the full solution of the Boltzmann equation adds to the relaxation times' result was taken from a mesh of 9,261 wavevectors, and the tunnelling between branches was added."], "known_error": "This method missed our pass mark against measurements at 300 K. For 11 impurities that give few free carriers, r²SCAN's added thermal resistivity is typically off by a factor of 1.6, either way, where the mark was 1.5. The worst three are off by 2.5 to 3, and the conductivity itself typically by 22%. Of 21 pairs of their samples that differ clearly, 15 are in the right order. A twelfth impurity gave no result. It's much worse for dopants that give free carriers. For five in Si, 3C-SiC and GaN, the measured added resistivity is typically four times r²SCAN's, and can be far more, probably because the carriers' own scattering is left out. So these values aren't those of a crystal with that many free carriers. The change in the force constants is cut off beyond the nearest atoms, in every method alike. Against r²SCAN's own forces for a frozen sound wave, on ten dopants, that put the bonds' part of the scattering off by about 10% in the middle of the acoustic band, and by a typical factor of 1.5 (2.7 at worst) at the lowest frequencies tested, either way. Against published calculations of 12 defects, r²SCAN's added resistivity is within 40% for nine. For three shallow dopants it's about two to four times smaller than theirs, which we haven't explained."}, "results": {"r²SCAN": {"mean_conductivity_at_300_K_without_free_carriers_W_per_m_K": {"pure": 2250, "1e17 per cm³": 2210, "1e18 per cm³": 1970, "1e19 per cm³": 1150, "1e20 per cm³": 313, "1e21 per cm³": 69.9}, "defects_per_cm3_that_lower_it_by": {"a tenth": 7.3e+17, "half": 1.1e+19}, "with_1e20_defects_per_cm3": {"fall_at_300_K_percent": 86, "added_thermal_resistivity_at_300_K_m_K_per_kW": 2.8, "conductivity_at_300_K_with_part_of_the_scattering_W_per_m_K": {"the change of mass alone": 489, "the change of the bonds alone": 672}, "other_conductivities_W_per_m_K": {"at 200 K": {"pure": 4770, "with_defects": 380}, "at 400 K": {"pure": 1540, "with_defects": 309}, "at 600 K": {"pure": 964, "with_defects": 298}, "with boundaries that limit free paths to 20 nm, at 300 K": {"pure": 77.9, "with_defects": 56.1}, "with boundaries that limit free paths to 100 nm, at 300 K": {"pure": 314, "with_defects": 129}, "with boundaries that limit free paths to 1000 nm, at 300 K": {"pure": 1220, "with_defects": 202}}, "below_which_half_of_the_heat_is_carried_by_relaxation_times_at_300_K": {"frequency_THz": {"pure": 14}, "free_path_nm": {"pure": 500}}, "mean_scattering_rates_of_phonons_at_300_K_per_ns": {"4 THz": {"by_the_defects": 34, "by_their_mass_alone": 26, "by_their_bonds_alone": 0.42, "in_the_pure_crystal": 4.3}, "6 THz": {"by_the_defects": 1200, "by_their_mass_alone": 1400, "by_their_bonds_alone": 2.2, "in_the_pure_crystal": 8.7}, "8 THz": {"by_the_defects": 180, "by_their_mass_alone": 240, "by_their_bonds_alone": 7.5, "in_the_pure_crystal": 13}, "12 THz": {"by_the_defects": 100, "by_their_mass_alone": 75, "by_their_bonds_alone": 55, "in_the_pure_crystal": 19}, "16 THz": {"by_the_defects": 200, "by_their_mass_alone": 54, "by_their_bonds_alone": 200, "in_the_pure_crystal": 21}, "24 THz": {"by_the_defects": 190, "by_their_mass_alone": 76, "by_their_bonds_alone": 170, "in_the_pure_crystal": 40}}}, "lowest_resonance": {"frequency_THz": 5.3}, "the_guest's_neighbours": [{"to": "3 C", "distance_Å": 1.83, "stretching_constant_eV_per_Å2": 40.3}, {"to": "1 C", "distance_Å": 2.09, "stretching_constant_eV_per_Å2": 11.5}], "C's_neighbours_in_the_pure_crystal": [{"to": "4 C", "distance_Å": 1.54, "stretching_constant_eV_per_Å2": 13.8}], "principal_stiffnesses_against_moving_that_atom_alone_eV_per_Å2": {"W": [34.5, 79.7, 79.7], "C in the pure crystal": [46.2, 46.2, 46.2]}}, "HSE06": {"mean_conductivity_at_300_K_without_free_carriers_W_per_m_K": {"pure": 2510, "1e17 per cm³": 2460, "1e18 per cm³": 2180, "1e19 per cm³": 1270, "1e20 per cm³": 343, "1e21 per cm³": 75.7}, "defects_per_cm3_that_lower_it_by": {"a tenth": 6.7e+17, "half": 1e+19}, "with_1e20_defects_per_cm3": {"fall_at_300_K_percent": 86, "added_thermal_resistivity_at_300_K_m_K_per_kW": 2.5, "conductivity_at_300_K_with_part_of_the_scattering_W_per_m_K": {"the change of mass alone": 513, "the change of the bonds alone": 783}, "other_conductivities_W_per_m_K": {"at 200 K": {"pure": 5440, "with_defects": 415}, "at 400 K": {"pure": 1700, "with_defects": 339}, "at 600 K": {"pure": 1060, "with_defects": 328}, "with boundaries that limit free paths to 20 nm, at 300 K": {"pure": 79.3, "with_defects": 57.8}, "with boundaries that limit free paths to 100 nm, at 300 K": {"pure": 323, "with_defects": 136}, "with boundaries that limit free paths to 1000 nm, at 300 K": {"pure": 1300, "with_defects": 218}}, "below_which_half_of_the_heat_is_carried_by_relaxation_times_at_300_K": {"frequency_THz": {"pure": 14}, "free_path_nm": {"pure": 580}}, "mean_scattering_rates_of_phonons_at_300_K_per_ns": {"4 THz": {"by_the_defects": 29, "by_their_mass_alone": 24, "by_their_bonds_alone": 0.38, "in_the_pure_crystal": 3.3}, "6 THz": {"by_the_defects": 1300, "by_their_mass_alone": 1300, "by_their_bonds_alone": 2.0, "in_the_pure_crystal": 6.9}, "8 THz": {"by_the_defects": 190, "by_their_mass_alone": 270, "by_their_bonds_alone": 6.5, "in_the_pure_crystal": 11}, "12 THz": {"by_the_defects": 93, "by_their_mass_alone": 78, "by_their_bonds_alone": 45, "in_the_pure_crystal": 17}, "16 THz": {"by_the_defects": 180, "by_their_mass_alone": 55, "by_their_bonds_alone": 190, "in_the_pure_crystal": 19}, "24 THz": {"by_the_defects": 180, "by_their_mass_alone": 75, "by_their_bonds_alone": 170, "in_the_pure_crystal": 38}}}, "lowest_resonance": {"frequency_THz": 5.6}, "the_guest's_neighbours": [{"to": "3 C", "distance_Å": 1.81, "stretching_constant_eV_per_Å2": 42.8}, {"to": "1 C", "distance_Å": 2.08, "stretching_constant_eV_per_Å2": 12.9}], "C's_neighbours_in_the_pure_crystal": [{"to": "4 C", "distance_Å": 1.53, "stretching_constant_eV_per_Å2": 15.6}], "principal_stiffnesses_against_moving_that_atom_alone_eV_per_Å2": {"W": [37.5, 82.0, 82.0], "C in the pure crystal": [48.9, 48.9, 48.9]}}, "PBEsol": {"mean_conductivity_at_300_K_without_free_carriers_W_per_m_K": {"pure": 2220, "1e17 per cm³": 2180, "1e18 per cm³": 1950, "1e19 per cm³": 1160, "1e20 per cm³": 320, "1e21 per cm³": 70.3}, "defects_per_cm3_that_lower_it_by": {"a tenth": 7.5e+17, "half": 1.1e+19}, "with_1e20_defects_per_cm3": {"fall_at_300_K_percent": 86, "added_thermal_resistivity_at_300_K_m_K_per_kW": 2.7, "conductivity_at_300_K_with_part_of_the_scattering_W_per_m_K": {"the change of mass alone": 488, "the change of the bonds alone": 684}, "other_conductivities_W_per_m_K": {"at 200 K": {"pure": 4770, "with_defects": 388}, "at 400 K": {"pure": 1510, "with_defects": 315}, "at 600 K": {"pure": 934, "with_defects": 301}, "with boundaries that limit free paths to 20 nm, at 300 K": {"pure": 79.5, "with_defects": 57.6}, "with boundaries that limit free paths to 100 nm, at 300 K": {"pure": 319, "with_defects": 134}, "with boundaries that limit free paths to 1000 nm, at 300 K": {"pure": 1210, "with_defects": 211}}, "below_which_half_of_the_heat_is_carried_by_relaxation_times_at_300_K": {"frequency_THz": {"pure": 14}, "free_path_nm": {"pure": 490}}, "mean_scattering_rates_of_phonons_at_300_K_per_ns": {"4 THz": {"by_the_defects": 39, "by_their_mass_alone": 30, "by_their_bonds_alone": 0.45, "in_the_pure_crystal": 4.1}, "6 THz": {"by_the_defects": 1200, "by_their_mass_alone": 1500, "by_their_bonds_alone": 2.3, "in_the_pure_crystal": 8.2}, "8 THz": {"by_the_defects": 150, "by_their_mass_alone": 210, "by_their_bonds_alone": 7.8, "in_the_pure_crystal": 13}, "12 THz": {"by_the_defects": 96, "by_their_mass_alone": 71, "by_their_bonds_alone": 60, "in_the_pure_crystal": 19}, "16 THz": {"by_the_defects": 190, "by_their_mass_alone": 54, "by_their_bonds_alone": 200, "in_the_pure_crystal": 22}, "24 THz": {"by_the_defects": 180, "by_their_mass_alone": 80, "by_their_bonds_alone": 160, "in_the_pure_crystal": 42}}}, "lowest_resonance": {"frequency_THz": 5.3}, "the_guest's_neighbours": [{"to": "3 C", "distance_Å": 1.83, "stretching_constant_eV_per_Å2": 40.3}, {"to": "1 C", "distance_Å": 2.09, "stretching_constant_eV_per_Å2": 11.8}], "C's_neighbours_in_the_pure_crystal": [{"to": "4 C", "distance_Å": 1.54, "stretching_constant_eV_per_Å2": 14.2}], "principal_stiffnesses_against_moving_that_atom_alone_eV_per_Å2": {"W": [34.8, 77.2, 77.2], "C in the pure crystal": [45.1, 45.1, 45.1]}}}, "agreement": "At 300 K, 1e20 of these defects per cm³ lower the mean conductivity by 86% in r²SCAN, 86% in HSE06 and 86% in PBEsol. So the methods agree closely on the added resistivity, whose largest value is 1.09 times the smallest. Beside that of the C that it replaces, the guest's mean stiffness is 40% higher in r²SCAN, 38% higher in HSE06 and 40% higher in PBEsol. In every method the change of mass alone scatters more than that of the bonds. The lowest resonance is at 5.3 THz in r²SCAN, 5.6 THz in HSE06 and 5.3 THz in PBEsol.", "structure": {"host": {"cell_in_Å": {"r²SCAN": {"a": 3.561}, "HSE06": {"a": 3.543}, "PBEsol": {"a": 3.555}}, "sites_in_r²SCAN": [["C", "8a", 0.125, 0.125, 0.125]], "origin_choice": 2, "starting_structure": "a measured one from the Crystallography Open Database"}, "the_guest's_place_in_r²SCAN_as_fractions_of_the_cell": [0.04, 0.21, 0.039], "nearby_atoms_in_r²SCAN_in_Å_from_the_guest_with_x_along_a_and_y_in_the_plane_of_a_and_b": [["W", 0.0, 0.0, 0.0], ["C", 1.51, 0.73, -0.73], ["C", -0.73, 0.73, 1.51], ["C", -0.73, -1.51, -0.73], ["C", 1.2, -1.2, 1.21], ["C", 0.33, 1.52, -1.52], ["C", -1.52, -0.33, -1.52], ["C", -1.53, 1.53, 0.34], ["C", -0.58, 2.4, -0.57], ["C", -0.58, 0.58, -2.4], ["C", -2.4, 0.58, -0.57], ["C", 0.3, -2.18, -1.54], ["C", -1.54, -2.18, 0.31], ["C", 2.18, 1.54, 0.31], ["C", 2.18, -0.3, -1.54], ["C", 0.3, 1.54, 2.18], ["C", -1.54, -0.3, 2.18]]}, "notes": {"on all the methods": ["These values are for this defect alone, spread at random, with no clusters or precipitates. The higher concentrations may be far more than the crystal can dissolve.", "A charged defect comes with free carriers or with other defects that balance its charge, and their own scattering is left out, as is any heat that carriers conduct. For a shallow dopant, the free carriers can scatter more than the dopant does.", "In r²SCAN the guest has moved 0.5 Å off the site of the C that it replaces, so it isn't a plain substitution.", "Spin–orbit coupling is left out.", "In r²SCAN, the added resistivity at 1e20 per cm³ changes by 1.3% without the finest mesh of wavevectors, by relaxation times, and by under 0.1% if the second neighbours' own force constants come from the strain alone.", "In the small supercell, one k-point leaves a force of up to 0.54 eV/Å in r²SCAN on the structure that was relaxed with several. So the defect feels its periodic images strongly there, and the other methods' differences from r²SCAN are less sure.", "The pure crystal's own force constants and scattering rates were calculated once beforehand, in 65 core-hours, which the runs below leave out.", "VASP prints its BRMIX warning once in a charged cell's first, rough run, since that starts from neutral atoms' density. That one is harmless."]}, "run_times": ["r²SCAN relaxation in VASP (64 atoms): 214 s on 32 vCPUs (AMD EPYC).", "r²SCAN relaxation in VASP, 2 runs (64 to 216 atoms): 30 to 542 s each on 16 vCPUs (AMD EPYC, Intel Xeon).", "r²SCAN force constants in VASP, 4 runs (64 to 216 atoms): 651 to 1,937 s each on 16 vCPUs (AMD EPYC).", "the change in the force constants, and the supercell's stability, 4 runs: 1 to 2 s each on 4 vCPUs (AMD EPYC, Intel Xeon).", "the T-matrix, and the Boltzmann equation in phono3py, 3 runs: 385 to 470 s each on 16 vCPUs (AMD EPYC).", "the scattering's phase shifts, for any resonances, 3 runs: 86 to 106 s each on 16 vCPUs (AMD EPYC, Intel Xeon).", "HSE06 relaxation in VASP (64 atoms): 180 s on 16 vCPUs (AMD EPYC).", "HSE06 force constants in VASP (64 atoms): 1,237 s on 16 vCPUs (Intel Xeon).", "PBEsol relaxation in VASP (64 atoms): 33 s on 16 vCPUs (AMD EPYC).", "PBEsol force constants in VASP (64 atoms): 225 s on 16 vCPUs (AMD EPYC)."]}